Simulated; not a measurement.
{"formula": "Ca6P3F", "space_group": "Cmc2_1", "property": "relaxed structure and formation energy", "method": {"name": "r²SCAN+rVV10", "program": "dft", "known_error": "On compounds with a large volume per atom in our tests, it missed measured formation enthalpies by 0.06 eV per atom and volumes by 1.7% on average. Its competing phases and elements may have used any of our builds. Put on one zero, their energies agreed within 0.13 meV per atom in nine of ten, but about one magnetic run in fifty ended in another state."}, "notes": ["A learned potential took the relaxation's first steps, and DFT finished it. No distortion of lower symmetry was looked for, except any that an order of spins or orbitals brings, so the crystal may be unstable against one.", "The hull is built from a list of measured and predicted phases of these elements, in the same method. Most of those were relaxed by a learned potential and then loosely by DFT, which in a few left the potential's cell as it was.", "The states at the Fermi level are averaged over about 0.1 eV.", "A label such as Ca1 counts that element's sites, in the structure's order.", "The formation energy is relative to fcc Ca, black P (measured enthalpies usually start from red P or else from white P, which lies higher) and F₂ molecules.", "Our list of phases has no other structure of this formula, so none was compared.", "r²SCAN+rVV10 can give a metal moments that are too large, or that the real one lacks, and can choose the wrong order."], "caution": "Some of these results are doubtful; see the notes after them.", "structure": {"cell": {"a": 11.148, "b": 13.777, "c": 6.712}, "sites": [["Ca", "4a", 0, 0.04, 0], ["Ca", "4a", 0, 0.2235, 0.4961], ["Ca", "8b", 0.1592, 0.2684, 0.0095], ["Ca", "8b", 0.1616, 0.4761, 0.5143], ["P", "4a", 0, 0.3895, 0.2281], ["P", "8b", 0.1762, 0.1062, 0.2953], ["F", "4a", 0, 0.1894, 0.8452]], "relaxed_in": "r²SCAN+rVV10", "before_relaxation": {"source": "a calculated one from the Alexandria database", "space_group": "Cmc2_1", "cell": {"a": 11.19, "b": 13.894, "c": 6.769}, "sites": [["Ca", "4a", 0, 0.0415, 0], ["Ca", "4a", 0, 0.2228, 0.4949], ["Ca", "8b", 0.1604, 0.2697, 0.0152], ["Ca", "8b", 0.1628, 0.4763, 0.5138], ["P", "4a", 0, 0.3901, 0.2303], ["P", "8b", 0.1771, 0.1071, 0.2946], ["F", "4a", 0, 0.194, 0.8444]]}}, "values": {"formation_energy_eV_per_atom": -1.552, "energy_above_hull_meV_per_atom": 115, "cohesive_energy_eV_per_atom": 4.03, "band_gap_eV": 0.0, "states_at_fermi_level_per_eV_per_atom": 0.34, "unenhanced_sommerfeld_coefficient_mJ_per_K2_per_mol_of_atoms": 0.79, "density_g_per_cm3": 2.27, "volume_Å3_per_atom": 25.77, "magnetic_order": "ferromagnetic", "kind_of_order_is_decided_in_this_method": false, "net_moment_μB_per_formula_unit": 1.89, "dimensions_of_bonding": 3, "is_polar": true, "nearest_neighbours_Å": {"Ca–F": 2.31, "Ca–P": 2.84}, "neighbours": {"Ca1": "1 F at 2.31 Å and 4 P (2 at 2.94 and 2 at 3.13 Å) [distorted CaFP₄ square pyramid]", "Ca2 and Ca3": "1 F at 2.36 to 2.39 Å and 3 P at 2.84 to 2.95 Å [CaFP₃, with angles of 86 to 140°]", "Ca4": "4 P at 2.85 to 2.96 Å [CaP₄ tetrahedron, angles 101 to 132°]", "P1": "7 Ca at 2.84 to 2.96 Å", "P2": "7 Ca at 2.85 to 3.13 Å", "F": "4 Ca (1 at 2.31, 2 at 2.36 and 1 at 2.39 Å)"}, "shortest_distances_of_other_pairs_Å": {"Ca–Ca": 3.42}, "lowest_mixture_of_other_formulas": [{"formula": "Ca5P3", "space_group": "P6_3/mcm", "share_of_atoms": 0.8, "formation_energy_eV_per_atom": -1.28, "structure_is_by_analogy": true}, {"formula": "CaF2", "space_group": "Fm-3m", "share_of_atoms": 0.15, "formation_energy_eV_per_atom": -4.289, "structure_is_from": "the Materials Project"}, {"formula": "Ca", "share_of_atoms": 0.05}], "energy_above_that_mixture_meV_per_atom": 115}, "notes_on_the_results": {"notes": ["Through its 4 P and 1 F, Ca1 shares edges with 8 Ca, and corners with 11 Ca (Ca–F/P–Ca 116 to 161°). Through their 3 P and 1 F, Ca2 and Ca3 each share edges with 4 Ca, and corners with 13 Ca (Ca–P/F–Ca 82 to 167°). Through its 4 P, Ca4 shares edges with 5 Ca, and corners with 14 Ca (Ca–P–Ca 85 to 167°).", "The magnetic order is undecided, since a rougher run with opposed spins, which are slight within the atomic spheres, ended near or below parallel spins and wasn't followed up."]}, "run_times": {"relaxation_and_ground_state": ["The learned potential PET-MAD, first guess at the structure, which DFT may not use (20 atoms): 15 s on 4 vCPUs (AMD EPYC).", "r²SCAN+rVV10 single point (20 atoms, 16 k-points, spin-polarised): 21 s on 4 vCPUs (AMD EPYC).", "r²SCAN+rVV10 single point, 11 runs (20 atoms): from 9 s (72 k-points, light settings) to 39 s (192 k-points, spin-polarised) on 16 vCPUs, summing to 4.2 min.", "r²SCAN+rVV10 relaxation, 2 runs (20 atoms, 90 k-points, 6 steps): 41 s and 72 s (spin-polarised) on 16 vCPUs.", "r²SCAN+rVV10 single point with band energies (20 atoms, 192 k-points, bands at 102 k-points, spin-polarised): 90 s on 16 vCPUs (AMD EPYC).", "Together these used 2.1 vCPU-hours."]}}